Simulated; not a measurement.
{"formula": "NaHg2O2Cl", "space_group": "P6_222", "property": "electric field gradients and quadrupole couplings", "method": {"name": "r²SCAN", "program": "dft", "known_error": "These runs use's own PAW data, which differ from the ground state's."}, "notes": ["The gradients are for atoms at rest. Vzz is the tensor's principal value of largest size. A coupling is the size of eQVzz/h, for the isotope's tabulated quadrupole moment Q (Stone, IAEA, INDC(NDS)-0833, 2021).", "Spin–orbit coupling is left out, which can move the gradients at and beside Hg. In our tests it moved some heavy elements' by next to nothing, and Bi's in Bi₂Se₃ by over half.", "We haven't compared a gradient at Hg with measurement, so the known error doesn't cover it.", "The remaining notes are on the crystal's structure and ground state.", "The gap in r²SCAN is typically 20 to 30% too narrow, by our tests."], "values": {"sites": {"Na": {"Vzz_1e21_V_per_m2": 1.67, "asymmetry": 0.08, "isotope": "23Na", "quadrupole_coupling_size_MHz": 4.19, "highest_NQR_line_MHz": 2.1}, "Hg": {"Vzz_1e21_V_per_m2": -63.7, "asymmetry": 0.09, "Vzz_axis": "at right angles to c (towards a neighbouring O)", "isotope": "201Hg", "quadrupole_coupling_size_MHz": 596, "highest_NQR_line_MHz": 298}, "O": {"Vzz_1e21_V_per_m2": -13.2, "asymmetry": 0.55, "isotope": "17O", "quadrupole_coupling_size_MHz": 8.2, "highest_NQR_line_MHz": 2.33}, "Cl": {"Vzz_1e21_V_per_m2": -1.65, "asymmetry": 0.02, "isotope": "35Cl", "quadrupole_coupling_size_MHz": 3.27, "highest_NQR_line_MHz": 1.63}}}, "structure": {"cell": {"a": 6.543, "c": 9.615}, "sites": [["Na", "3a", 0, 0, 0], ["Hg", "6f", 0.5, 0, 0.1724], ["O", "6j", 0.1472, 0.2944, 0.5], ["Cl", "3d", 0.5, 0, 0.5]], "relaxed_in": "r²SCAN", "starting_structure": "a calculated one from the Open Quantum Materials Database"}, "ground_state": {"method": "r²SCAN", "program": "dft", "energy_above_hull_meV_per_atom": 0, "magnetic_order": "none"}, "notes_on_the_results": {"notes": ["Among the atoms of Hg, Vzz lies along 6 different directions."]}, "run_times": {"this_property": ["r²SCAN single point with electric field gradients (18 atoms, 144 k-points): 38 s on 4 vCPUs (Intel Xeon)."]}}